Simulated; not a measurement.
{"formula": "SrLaCu2O5", "space_group": "P4/mmm", "property": "magnetocrystalline anisotropy and orbital moments", "method": {"name": "r²SCAN with spin–orbit coupling, by second variation with a local stand-in for r²SCAN's exchange–correlation kernel in the spins' response", "program": "dft", "known_error": "On 20 ferromagnetic metals in our tests, given their measured structures and orders, it had the measured easy direction for 15 and the anisotropy constant within a factor of two for 10, but another order can reverse its sign."}, "notes": ["These values belong to the calculated collinear order, which may well not be the real one, and another order would have others.", "The finest k-mesh has 1,944 points, with 130 empty bands and a smearing of 0.1 eV.", "An element's sites are numbered as they come in the structure.", "The remaining notes are on the crystal's structure and ground state.", "Without a U, r²SCAN can turn an insulating oxide or halide with moments into a metal.", "r²SCAN can give a metal moments that are too large, or that the real one lacks, and can choose the wrong order."], "values": {"anisotropy_constant_MJ_per_m3": null}, "structure": {"cell": {"a": 3.88, "c": 7.574}, "sites": [["Sr", "1a", 0, 0, 0], ["La", "1b", 0, 0, 0.5], ["Cu", "2h", 0.5, 0.5, 0.2565], ["O", "1c", 0.5, 0.5, 0], ["O", "4i", 0, 0.5, 0.291]], "relaxed_in": "r²SCAN", "starting_structure": "a calculated one from the Alexandria database"}, "ground_state": {"method": "r²SCAN", "program": "dft", "energy_above_hull_meV_per_atom": 52, "magnetic_order": "antiferromagnetic"}, "notes_on_the_results": {"notes": ["None of the figures below is given as a value, since r²SCAN opens a gap that the crystal lacks in its ground state.", "Spin–orbit coupling is added to the collinear state by second variation. In r²SCAN the spin moments within atomic spheres are Cu ±0.62, O1 ±0.28 μB. Without spin–orbit coupling, and on a rough k-mesh, the gap is about 0.1 eV, though the ground state's bands touch or overlap between its points.", "The spins come out lying in the plane at right angles to c. Along c they cost 0.294 meV per magnetic atom more, so K = −0.83 MJ/m³, to within about 0.02 from the k-points and their smearing.", "Orbital moments within atomic spheres, in second variation, with the spins along c and then along a, and positive where parallel to the atom's spin: Cu 0.061 and 0.040; O1 0.000 and −0.008 μB.", "In the calculated order, spins are opposed in all of the Cu–Cu pairs at 3.69 Å and in 4/5 at 3.88 Å. The real crystal's pattern can be another."]}, "run_times": {"this_property": ["r²SCAN single point with force-theorem magnetic anisotropy, 2 runs (18 atoms, 243 k-points, spin-polarised): 33 s and 2.8 min (1,944-point k-mesh for the non-self-consistent bands) on 16 vCPUs.", "pymatgen, Ewald sums of magnetic dipoles: 1 s on 4 vCPUs (AMD EPYC).", "Together these used 53 vCPU-minutes."]}}